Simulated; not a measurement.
{"material": "amorphous Ti₈₃Pb₁₇ oxide", "family": "optical oxide films and glasses", "design": {"base": "Ti", "second": "Pb", "second_percent": 17, "third": null, "third_percent": 0, "fourth": null, "fourth_percent": 0}, "nominal_atomic_percent": {"O": 64.66, "Pb": 6.01, "Ti": 29.33}, "method": "One cell of this glass, which learned potentials quenched from the melt and DFT then relaxed. One cell's values scatter about the glass's. Springs kept the hot anions from pairing. So fast a quench leaves more disorder than a real glass has, and the composition may really crystallise or unmix. VASP then calculated the cells in r²SCAN+rVV10 at one k-point, without spin. A cell counts as relaxed if no force is over 0.15 eV/Å. A learned potential proposes how the ions follow a strain or a field, and directions in which it slides are pinned. That can leave one cell's modulus a fifth too high. The moduli are Voigt's averages, an upper bound. Neighbours are counted within 1.32 times the cation's usual distance to its three nearest anions, and their means are over the cations. The mean bond length averages each kind of bond's median. The formation energy is from the elements' crystals and molecules, whose runs had their own cutoff and k-meshes, with no correction. The electrons' responses are plain r²SCAN's. The spectrum is of independent electrons on a finer mesh, with the empty bands raised by HSE06's shift. Tauc's line is fitted where α is 30,000 to 200,000 per cm, and no gap is given where it ends well below the cells' lowest transitions. The index is at 633 nm, from ε∞ in a finite field, with that spectrum's dispersion.", "check_against_measurements": {"summary": "Against measurements on dense films and bulk glasses of oxides and oxynitrides, this method's mean error, and its root-mean-square error in a change, were: density 1% low and 5% (45 cases); Young's modulus 18% low and 21% (29 cases); index 1% high and 3% (34 cases); dielectric constant κ 3% low and 37% (76 cases); Tauc gap 13% low and 23% (31 cases, and 1 with no value). Over amorphous materials of all sorts, they were 1% high and 2% for 50 bond lengths, and 1% high and 13% for 53 coordination numbers. No formation energy or thermal conductivity was compared.", "properties": {"density": {"bar": "met", "least_change_taken_as_resolved": "12%"}, "Young's modulus": {"bar": "missed, with an error in a change of 21% (23% among films), against a bar of 11% and 64% for predicting no change", "least_change_taken_as_resolved": "26%"}, "refractive index": {"bar": "missed, with an error in a change of 4.1% among films, against a bar of 3.5% and 19% for predicting no change", "least_change_taken_as_resolved": "7%"}, "dielectric constant κ": {"bar": "missed, with an error in a change of 37% (45% among films), against a bar of 15% and 90% for predicting no change", "least_change_taken_as_resolved": "57%"}, "Tauc gap": {"bar": "missed, with an error in a change of 23%, against a bar of 9% and 39% for predicting no change", "least_change_taken_as_resolved": "26%"}, "mean bond length": {"bar": "missed, with an error in a change of 2.7% among films, against a bar of 2% and 22% for predicting no change", "least_change_taken_as_resolved": "4%"}, "mean coordination number": {"bar": "missed, with an error in a change of 13% (15% among films), against a bar of 10% and 69% for predicting no change", "least_change_taken_as_resolved": "17%"}}}, "atoms_in_the_cell": {"O": 64, "Pb": 6, "Ti": 29}, "density_g_per_cm3": 4.827, "youngs_modulus_gpa": 77.181, "mean_coordination": 5.571, "mean_bond_length_angstrom": 2.054, "formation_energy_ev_per_atom": -3.048, "static_dielectric_constant": 29.406, "refractive_index": 2.382, "tauc_gap_ev": 3.836, "bulk_modulus_gpa": 69.813, "shear_modulus_gpa": 29.33, "electronic_dielectric_constant": 5.32, "hse06_gap_between_levels_at_gamma_ev": 3.645, "failures": [], "structure_from_the_learned_potential": {"cubic_cell_side_angstrom": 10.79, "positions_angstrom": {"O": [[3.176, 6.913, 3.972], [7.166, 8.912, 4.282], [6.138, 5.634, 7.772], [7.255, 3.536, 6.162], [1.726, 7.467, 6.103], [0.03, 1.36, 5.296], [3.445, 2.141, 9.093], [2.314, 10.194, 8.654], [7.486, 2.869, 3.054], [0.529, 5.678, 10.588], [8.849, 10.648, 2.444], [8.974, 10.704, 9.777], [8.074, 1.398, 5.081], [3.886, 5.187, 1.883], [1.259, 5.142, 2.645], [1.252, 7.617, 8.963], [7.307, 9.023, 0.799], [9.958, 8.231, 1.437], [4.53, 3.377, 6.662], [0.194, 0.938, 7.79], [8.813, 5.438, 0.641], [10.508, 0.978, 0.748], [4.913, 2.018, 4.271], [8.184, 6.826, 2.666], [9.282, 7.832, 9.903], [3.456, 0.863, 6.689], [1.111, 1.781, 9.764], [9.649, 4.032, 3.1], [2.133, 3.615, 0.51], [2.822, 0.908, 4.108], [5.253, 3.68, 10.374], [7.741, 5.094, 4.306], [8.78, 5.55, 8.627], [8.512, 7.096, 5.943], [1.792, 7.341, 1.197], [6.564, 6.497, 10.485], [10.351, 8.998, 7.583], [5.477, 7.493, 2.555], [0.166, 4.165, 8.286], [3.57, 5.897, 10.394], [5.172, 0.413, 10.397], [3.841, 5.73, 6.545], [3.925, 9.805, 2.463], [1.269, 9.988, 5.899], [2.271, 3.523, 4.669], [7.233, 8.37, 8.315], [4.477, 9.037, 5.095], [0.871, 9.499, 0.086], [5.713, 6.666, 5.125], [9.103, 2.356, 7.993], [1.845, 2.706, 6.971], [4.97, 2.224, 1.755], [10.195, 3.85, 5.527], [6.303, 4.833, 1.94], [8.436, 10.611, 7.194], [9.546, 3.041, 10.429], [3.574, 8.336, 7.493], [6.064, 0.043, 3.149], [0.869, 10.013, 2.871], [5.044, 4.484, 4.296], [2.956, 0.995, 1.011], [9.58, 9.859, 4.801], [0.951, 2.238, 2.687], [6.271, 1.395, 7.898]], "Pb": [[0.944, 7.385, 3.393], [3.296, 9.326, 0.207], [5.147, 10.158, 7.247], [10.351, 6.179, 6.864], [7.3, 0.522, 0.703], [2.864, 4.475, 8.395]], "Ti": [[4.62, 6.085, 3.336], [4.379, 1.946, 10.63], [9.868, 4.723, 9.909], [5.351, 9.068, 3.526], [7.24, 6.574, 8.768], [5.518, 4.837, 6.206], [3.457, 2.376, 5.534], [8.438, 3.406, 4.684], [7.638, 1.787, 7.005], [2.219, 1.132, 8.134], [1.168, 0.248, 4.414], [7.486, 7.011, 4.575], [0.747, 3.728, 3.665], [10.093, 1.467, 9.601], [8.227, 7.584, 0.86], [0.003, 2.817, 7.004], [5.18, 5.274, 0.33], [1.735, 8.718, 7.583], [10.134, 10.507, 6.4], [3.573, 7.385, 5.879], [10.495, 10.082, 1.514], [1.414, 1.999, 0.878], [8.791, 9.289, 8.608], [8.234, 4.95, 2.312], [0.395, 7.73, 10.619], [8.053, 10.581, 4.027], [2.195, 5.46, 0.909], [4.234, 0.804, 2.841], [5.752, 3.276, 3.059]]}}, "structure_relaxed_by_dft": {"cubic_cell_side_angstrom": 10.793, "positions_angstrom": {"O": [[3.188, 6.976, 3.963], [7.196, 8.922, 4.284], [6.122, 5.602, 7.755], [7.244, 3.533, 6.136], [1.735, 7.502, 6.091], [0.02, 1.389, 5.344], [3.442, 2.15, 9.109], [2.367, 10.189, 8.652], [7.504, 2.853, 3.026], [0.531, 5.678, 10.593], [8.852, 10.635, 2.441], [8.981, 10.7, 9.788], [8.082, 1.409, 5.078], [3.901, 5.239, 1.865], [1.281, 5.138, 2.641], [1.25, 7.624, 8.963], [7.32, 9.006, 0.769], [9.982, 8.215, 1.439], [4.524, 3.377, 6.631], [0.192, 0.931, 7.82], [8.809, 5.436, 0.622], [10.512, 0.975, 0.761], [4.895, 2.019, 4.272], [8.197, 6.808, 2.64], [9.316, 7.842, 9.905], [3.467, 0.866, 6.709], [1.131, 1.733, 9.795], [9.647, 4.039, 3.12], [2.14, 3.605, 0.507], [2.781, 0.906, 4.128], [5.272, 3.665, 10.371], [7.669, 5.066, 4.255], [8.776, 5.56, 8.624], [8.563, 7.074, 5.84], [1.807, 7.334, 1.185], [6.563, 6.481, 10.479], [10.344, 8.997, 7.587], [5.542, 7.514, 2.606], [0.176, 4.168, 8.3], [3.569, 5.867, 10.373], [5.156, 0.421, 10.394], [3.831, 5.732, 6.52], [3.94, 9.821, 2.49], [1.275, 10.023, 5.928], [2.232, 3.526, 4.696], [7.26, 8.33, 8.291], [4.525, 9.076, 5.165], [0.87, 9.504, 0.084], [5.711, 6.662, 5.128], [9.109, 2.363, 7.983], [1.844, 2.689, 6.998], [4.955, 2.231, 1.769], [10.168, 3.861, 5.549], [6.307, 4.8, 1.911], [8.431, 10.617, 7.193], [9.579, 3.036, 10.434], [3.579, 8.289, 7.525], [6.079, 0.055, 3.154], [0.869, 10.005, 2.867], [5.001, 4.494, 4.259], [2.95, 0.996, 1.044], [9.64, 9.931, 4.786], [0.936, 2.232, 2.708], [6.253, 1.422, 7.868]], "Pb": [[0.938, 7.408, 3.39], [3.29, 9.368, 0.192], [5.124, 10.166, 7.378], [10.375, 6.209, 6.86], [7.283, 0.522, 0.738], [2.854, 4.502, 8.387]], "Ti": [[4.618, 6.117, 3.334], [4.37, 1.964, 10.642], [9.875, 4.726, 9.907], [5.355, 9.093, 3.566], [7.22, 6.542, 8.757], [5.509, 4.835, 6.171], [3.426, 2.355, 5.551], [8.435, 3.391, 4.664], [7.636, 1.807, 6.998], [2.212, 1.139, 8.154], [1.117, 0.248, 4.431], [7.482, 6.999, 4.514], [0.743, 3.734, 3.668], [10.109, 1.454, 9.61], [8.251, 7.571, 0.845], [10.78, 2.824, 7.011], [5.188, 5.268, 0.311], [1.753, 8.717, 7.588], [10.125, 10.531, 6.432], [3.598, 7.407, 5.884], [10.498, 10.078, 1.511], [1.411, 2.001, 0.9], [8.8, 9.269, 8.627], [8.22, 4.921, 2.29], [0.406, 7.724, 10.619], [8.061, 10.578, 4.03], [2.202, 5.457, 0.912], [4.207, 0.816, 2.865], [5.757, 3.274, 3.065]]}}, "run_times": ["melt and quench on the learned potential PET-MAD-S 1.6 (with VASP's single points, to correct its pressure), 6 runs (99 atoms): 4,082 to 7,144 s each on 4 vCPUs (AMD EPYC, Intel Xeon).", "r²SCAN+rVV10 relaxation in VASP, 6 runs (99 atoms): 541 to 7,651 s each on 16 vCPUs (AMD EPYC).", "r²SCAN response to a field in VASP, 4 runs (99 atoms): 2,038 to 3,002 s each on 16 vCPUs (AMD EPYC).", "r²SCAN response to a field in VASP (again, by damped steps, as the Born charges had missed their sum rule), 4 runs (99 atoms): 1,767 to 4,210 s each on 16 vCPUs (AMD EPYC, Intel Xeon).", "r²SCAN+rVV10 force constants in VASP, 4 runs (99 atoms): 1,128 to 1,535 s each on 16 vCPUs (AMD EPYC, Intel Xeon).", "r²SCAN+rVV10 elastic constants in VASP, 6 runs (99 atoms): 1,515 to 3,275 s each on 16 vCPUs (AMD EPYC, Intel Xeon).", "HSE06 levels in VASP, 4 runs (99 atoms): 213 to 638 s each on 16 vCPUs (AMD EPYC, Intel Xeon).", "r²SCAN optical spectrum in VASP, 4 runs (99 atoms): 622 to 1,016 s each on 16 vCPUs (AMD EPYC, Intel Xeon)."]}